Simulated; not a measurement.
{"formula": "MgHgS2", "space_group": "I-42d", "property": "piezoelectric response", "method": {"name": "r²SCAN, from the Berry phases and stresses of strained cells, the Born charges and the vibrations at Γ, at 0 K", "program": "dft", "known_error": "In our tests of r²SCAN on three crystals like wurtzite, d₃₃ was 2 to 20% from the measured one, and a soft crystal's coefficients, or those whose electrons' and atoms' parts largely cancel, can be much further off."}, "notes": ["The coefficients are the independent ones of one domain, in Voigt's notation, with x along a and y in the plane of a and b. e is for a held strain, and d for a free crystal. Both change sign in the inverted crystal.", "The values leave out spin–orbit coupling.", "The remaining notes are on the crystal's structure and ground state.", "The gap in r²SCAN is typically 20 to 30% too narrow, by our tests."], "values": {"largest_longitudinal_e_C_per_m2": 0.48, "largest_longitudinal_d_pC_per_N": 9.1, "largest_shear_d_pC_per_N": 16.7, "size_of_hydrostatic_d_pC_per_N": 0.0, "largest_longitudinal_g_mV_m_per_N": 82.2, "largest_thickness_coupling_k2_percent": 2.3, "largest_shear_thickness_coupling_k2_percent": 6.0, "largest_clamped_film_e31f_C_per_m2": 0.46, "largest_harvesting_figure_GPa": 1.9, "e_C_per_m2": {"e14": 0.41, "e36": 0.43}, "d_pC_per_N": {"d14": 15.4, "d36": 16.7}, "elastic_constants_GPa": {"C11": 71.2, "C12": 52.3, "C13": 52.8, "C33": 73.9, "C44": 26.3, "C66": 26.1}}, "structure": {"cell": {"a": 5.772, "c": 11.639}, "sites": [["Mg", "4a", 0, 0, 0], ["Hg", "4b", 0, 0, 0.5], ["S", "8d", 0.2316, 0.25, 0.125]], "relaxed_in": "r²SCAN", "starting_structure": "a calculated one from the Alexandria database"}, "ground_state": {"method": "r²SCAN", "program": "dft", "energy_above_hull_meV_per_atom": 36, "magnetic_order": "none"}, "notes_on_the_results": {"notes": ["The longitudinal e is largest in size along (x, y, z) = (0.58, 0.58, 0.58), at +0.48 C/m². Of that, −0.73 comes from the electrons with the atoms held, and +1.21 from the atoms' shifts.", "A plate's most nearly longitudinal thickness vibration has a coupling k² of up to 2.3%, with the plate's normal along (x, y, z) = (0.59, 0.59, 0.56). Along it, the static permittivity with the cell held is 11.8, and the stiffness against stretching is 94 GPa. A shear thickness vibration's k² is up to 6.0%, with the normal along the lattice's [110]. Its motion is along (x, y, z) = (0.00, 0.00, 1.00), with an e of 0.41 C/m² in size and a stiffness at zero field of 26.3 GPa. The static permittivity along that normal is 11.0.", "In a film that its substrate holds in the plane, the transverse coefficient e₃₁,f, which is the charge on its faces for a stretch in the plane, is up to 0.46 C/m² in size, with the film's normal along (x, y, z) = (0.58, 0.58, 0.57). With that normal, e₃₁,f is −0.46 C/m² for a stretch along (x, y, z) = (0.71, −0.71, 0.00), against −0.45 for one across that. Of the −0.46, +0.69 comes from the electrons with the atoms held, and −1.15 from the atoms' shifts. The harvesting figure e₃₁,f²/ε is up to 1.9 GPa, with the normal along (x, y, z) = (0.58, 0.58, 0.56), where the film's relative permittivity is 12.1.", "In size, the largest longitudinal d is 9.1 pC/N, along (x, y, z) = (0.58, 0.58, 0.58). The largest voltage coefficient g of a plate with electrodes on its faces, which is d over the free crystal's permittivity, both along its normal, is 82.2 mV m/N, along (x, y, z) = (0.59, 0.59, 0.55). The largest shear coefficient of any cut is 16.7 pC/N in size, with the field along c, and the shear in the plane normal to the field. The crystal isn't polar, so an equal pressure on all sides gives no polarisation."]}, "run_times": {"this_property": ["r²SCAN DFPT Γ-point phonons, permittivity and Born charges with their ground state (8 atoms, 75 k-points, further k-points of its own for the field's response): 22 s on 16 vCPUs (AMD EPYC).", "r²SCAN single point with Berry-phase polarisation, 5 runs (8 atoms, 6×6×6 k-mesh): 6 to 12 s each on 4 vCPUs (AMD EPYC), summing to 49 s.", "Together these used 9.1 vCPU-minutes."]}}